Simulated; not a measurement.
{"formula": "C4H7N3O", "space_group": "P2_1/c", "property": "effective masses", "method": {"name": "r²SCAN+rVV10 without spin–orbit coupling or phonons, as the bare bands' conductivity masses, averaged over each edge's carriers at 300 K", "program": "The DFT code and BoltzTraP2 26.3.1"}, "notes": ["A carrier's mass is the harmonic mean over directions.", "The distance to the next band is the least at one k-point, among the states within 0.1 eV of the edge.", "Coordinates of k are in the reciprocal axes of the conventional cell.", "The remaining notes are on the crystal's structure and ground state.", "In a crystal of molecules, the gap in r²SCAN+rVV10 was typically 35 to 45% narrower than by G₀W₀ in our tests."], "caution": "Some of these results are doubtful; see the notes after them.", "structure": {"cell": {"a": 5.587, "b": 13.857, "c": 6.84, "beta": 107.69}, "sites": [["C", "4e", 0.0133, 0.1524, 0.4249], ["C", "4e", 0.2198, 0.6092, 0.4412], ["C", "4e", 0.3095, 0.5615, 0.1132], ["C", "4e", 0.437, 0.6747, 0.5487], ["H", "4e", 0.0469, 0.6336, 0.4673], ["H", "4e", 0.1552, 0.1961, 0.3905], ["H", "4e", 0.2085, 0.1395, 0.8486], ["H", "4e", 0.2574, 0.5351, 0.496], ["H", "4e", 0.3939, 0.7487, 0.4913], ["H", "4e", 0.4542, 0.6742, 0.7125], ["H", "4e", 0.4754, 0.519, 0.1841], ["O", "4e", 0.3383, 0.1426, 0.9855], ["N", "4e", 0.0037, 0.634, 0.8915], ["N", "4e", 0.1754, 0.6084, 0.2195], ["N", "4e", 0.2097, 0.5753, 0.9153]], "relaxed_in": "r²SCAN+rVV10", "starting_structure": "a measured one from the Crystallography Open Database"}, "values": {"electron_mass_mₑ": 2.5, "electron_masses_by_direction_mₑ": {"at 11° from a": 1.7, "along b": 2.1, "at 11° from the normal to the ab plane": 7.8}, "electron_density_of_states_mass_mₑ": 3.0, "effective_density_of_conduction_states_at_300_K_per_cm3": 1.3e+20, "conduction_bottom_at": "zone-boundary point k = (0.5, 0, 0)", "distance_to_the_next_conduction_band_eV": 0.01, "hole_mass_mₑ": 8.4, "hole_masses_by_direction_mₑ": {"along [101]": 4.5, "along b": 11, "at 13° from [10−1]": 23}, "hole_density_of_states_mass_mₑ": 12, "effective_density_of_valence_states_at_300_K_per_cm3": 9.8e+20, "valence_top_at": "near k = (0.11, 0, 0.39)", "distance_to_the_next_valence_band_eV": 0.0}, "ground_state": {"method": "r²SCAN+rVV10", "program": "dft", "energy_above_hull_meV_per_atom": 232, "magnetic_order": "none"}, "notes_on_the_results": {"notes": ["HSE06 puts the valence top at zone-boundary point k = (0.5, 0, 0), so the holes' masses may differ from these.", "The remaining notes are on the crystal's structure and ground state.", "Its volume ends 6% smaller than in the measured structure from which it began. The calculation leaves out thermal and zero-point expansion."], "on_the_method": {"known_error": "We have no test on crystals of molecules or on bands as narrow as its holes', whose masses depend strongly on the functional, and whose real carriers often hop as small polarons."}}, "run_times": {"this_property": ["r²SCAN+rVV10 single point with band energies, 7 runs (60 atoms, 24 k-points): from 8 s (bands at 1 k-point) to 41 s (bands at 320 k-points) on 16 vCPUs, summing to 3.0 min.", "BoltzTraP2, band interpolation and Boltzmann transport (60 atoms, 12 bands, 619 irreducible k-points): 16 s on 4 vCPUs (AMD EPYC).", "Together these used 49 vCPU-minutes."]}}